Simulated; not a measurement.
{"material": "Cm ScAl₃N₄(010) on monolayer MoSe₂", "what": "A dielectric film's permittivity, and the inverse capacitance of its ideal interface, calculated in r²SCAN+rVV10", "check_against_measurements": "The interface capacitance from this method failed its check against measurements, so it is only an ideal, abrupt interface's and shouldn't be taken for a real device's. On six measured capacitors it did worse than guessing, being about 60 m²/F too low for two of amorphous Al₂O₃, for which sapphire stood in, and from 7 too low to 9 too high for the others. The permittivities were far better than guessing, but also missed the bars that were set beforehand: the static one through a few crystals with soft modes, and the electronic one narrowly.", "cell": {"method": "Both lattices are from r²SCAN+rVV10 in VASP, and the channel is strained to fit the film. This is the pair's smallest fit, whose faces needn't be those that would grow. The learned potential PET-MAD, with D3's dispersion, relaxed 32 placings and chose the endings and how the two lie, on a thicker channel that was then cut to one layer. r²SCAN+rVV10 in our DFT code then relaxed the stack to 0.01 eV/Å, within any symmetry that it nearly had, and with the channel's furthest plane of atoms held where that potential left it. The DFT runs have no spin. It wasn't searched for unstable modes, and nothing tests whether the two would react.", "film": {"bulk_lattice_lengths_A": [11.554, 3.202, 5.592], "atoms": 112, "thickness_between_outer_atoms_A": 21.3, "plane_at_the_interface_before_relaxing": "1 Sc and 3 Al and 4 N"}, "channel": {"bulk_lattice_lengths_A": [3.31, 3.31, 13.126], "atoms": 18, "thickness_between_outer_atoms_A": 3.4, "plane_at_the_interface_before_relaxing": "6 Se", "strain_in_the_plane": "+1.8% and −2.5%"}, "shortest_distance_across": "2.99 Å, from the channel's Se to the film's Sc"}, "warnings": ["The film is one ordered cell that stands in for an alloy, and its face is named on that cell's axes.", "The film meets the channel with a bare cut of its crystal, whose atoms lack neighbours. A real, passivated face may lie further off, and each Å of vacuum adds 11.3 m²/F."], "definitions": "The permittivity is along the film's normal. For a film of thickness t, 1/C per area is t/(ε ε₀) plus this one interface's inverse capacitance, and a capacitor's other interface adds its own. t counts from where the film would begin if all its atoms had the density of its middle, and each Å by which that plane is moved into the film adds 11.29/ε m²/F. A negative value only means that the film acts thinner than t. The added oxide thickness is the same quantity in Å of SiO₂. The channel's quantum capacitance is left out, and is a further term in series, which can be far larger. Here t counts from 2.02 Å above the channel's highest atom. Our DFT code's own output counts t from the input's dielectric_boundary, midway between the two sides, so it prints another value.", "with_relaxed_ions": {"method": "r²SCAN+rVV10, on 6×3 k-points with 0.026 eV of Fermi–Dirac smearing. A charged sheet over the film draws in 3×10¹² electrons per cm², and the values come from a straight line through the potential's change in the film. The ions relax in its field, at 0 K, with the film free along its normal and in shear but clamped in its plane. Constant forces cancel those that the first relaxation left.", "program": "Our DFT code (PAW, 500 eV)", "known_error": "The permittivity was a median of 4% from measurements at room temperature, on 39 crystals, but four of the five measured above 30 came out 18 to 110% too high. The inverse capacitance failed its check, and in trials on about 40 stacks a thicker film, a tighter relaxation or an electrode's finer k-mesh moved it by up to 0.8 m²/F, but for one that then fell into another structure.", "errors_from_the_lines_bend_and_any_leak_alone": {"permittivity": 0.04, "inverse_capacitance_m2_per_F": 0.06}, "static_permittivity": 9.16, "inverse_interface_capacitance_m2_per_F": 3.6, "added_oxide_thickness_A": 1.2}, "with_frozen_ions": {"method": "r²SCAN+rVV10, on 6×3 k-points with 0.026 eV of Fermi–Dirac smearing. A charged sheet over the film draws in 3×10¹² electrons per cm², and the values come from a straight line through the potential's change in the film. The ions are frozen.", "program": "Our DFT code (PAW, 500 eV)", "known_error": "The permittivity was 5% too high on average, against 36 measured crystals. This inverse capacitance wasn't compared with measurements. A k-mesh twice as fine moved it by up to 0.3 m²/F on ten electrodes. VASP repeated it within 0.5 on five of the six stacks that had a value in both codes.", "errors_from_the_lines_bend_and_any_leak_alone": {"permittivity": 0.02, "inverse_capacitance_m2_per_F": 0.09}, "electronic_permittivity": 4.8, "inverse_interface_capacitance_m2_per_F": 4.0, "added_oxide_thickness_A": 1.4}, "bulk_crystal": {"method": "The dielectric response of the film's bulk crystal in r²SCAN+rVV10, along the film's normal, at 0 K and in a fixed cell", "program": "our DFT code", "known_error": "Against measurements, the electronic value was 5% too high on average (41 crystals). The static one was a median of 5% off (43), but up to 60% too high where a mode is soft, and over three times too high in rutile.", "pressure_at_this_lattice_GPa": -0.2, "static_permittivity": 9.08, "electronic_permittivity": 4.82}, "structure": {"about": "As relaxed above. The first 112 atoms are the film's.", "cell_in_the_plane_A": [[5.592, 0.0], [0.0, 10.111]], "symbols": "Sc Al Al Al N N N N Sc Al Al Al N N N N Sc Al Al Al N N N N Sc Al Al Al N N N N Sc Al Al Al N N N N Sc Al Al Al N N N N Sc Al Al Al N N N N Sc Al Al Al N N N N Sc Al Al Al N N N N Sc Al Al Al N N N N Sc Al Al Al N N N N Sc Al Al Al N N N N Sc Al Al Al N N N N Sc Al Al Al N N N N Se Mo Se Se Mo Se Se Mo Se Se Mo Se Se Mo Se Se Mo Se", "positions_A": "2.71 5.22 33.29; 4.48 2.93 32.68; 3.01 0.34 32.84; 4.42 7.87 32.78; 4.62 4.69 32.96; 2.87 2.14 32.90; 4.55 9.61 33.22; 2.79 7.14 32.88; 0.04 10.28 31.62; 1.88 7.83 31.44; 5.59 5.32 31.50; 1.84 2.76 31.46; 2.01 9.74 31.46; 0.02 7.28 31.43; 1.73 4.62 31.61; 0.02 2.24 31.39; 2.81 5.26 29.98; 4.71 2.84 29.79; 2.85 0.27 29.86; 4.65 7.83 29.82; 4.80 4.74 29.85; 2.84 2.24 29.84; 4.59 9.71 29.95; 2.80 7.34 29.82; 0.03 10.33 28.31; 1.93 7.90 28.24; 0.06 5.34 28.27; 1.89 2.79 28.26; 2.02 9.81 28.26; 0.05 7.31 28.25; 1.80 4.66 28.33; 0.03 2.29 28.23; 2.83 5.28 26.70; 4.73 2.86 26.65; 2.86 0.30 26.67; 4.68 7.84 26.66; 4.83 4.76 26.66; 2.86 2.26 26.66; 4.59 9.72 26.69; 2.83 7.36 26.65; 0.04 10.35 25.08; 1.94 7.92 25.06; 0.07 5.35 25.07; 1.89 2.79 25.06; 2.03 9.83 25.07; 0.07 7.32 25.06; 1.80 4.67 25.09; 0.04 2.31 25.06; 2.84 5.29 23.48; 4.74 2.87 23.46; 2.87 0.30 23.47; 4.69 7.85 23.46; 4.83 4.77 23.47; 2.87 2.26 23.47; 4.60 9.72 23.47; 2.84 7.37 23.47; 0.04 10.35 21.86; 1.94 7.92 21.87; 0.07 5.36 21.87; 1.90 2.79 21.87; 2.03 9.83 21.87; 0.07 7.32 21.87; 1.80 4.67 21.87; 0.04 2.32 21.87; 2.83 5.29 20.26; 4.74 2.86 20.28; 2.87 0.30 20.27; 4.69 7.85 20.27; 4.83 4.77 20.27; 2.87 2.26 20.27; 4.60 9.72 20.25; 2.84 7.37 20.28; 0.04 10.34 18.62; 1.94 7.92 18.69; 0.07 5.35 18.67; 1.88 2.79 18.68; 2.03 9.82 18.67; 0.07 7.32 18.67; 1.79 4.66 18.64; 0.03 2.31 18.69; 2.82 5.27 17.02; 4.72 2.84 17.10; 2.86 0.29 17.07; 4.68 7.84 17.08; 4.82 4.75 17.07; 2.85 2.25 17.08; 4.59 9.72 17.00; 2.83 7.34 17.10; 5.60 10.31 15.33; 1.91 7.89 15.55; 0.06 5.33 15.47; 1.85 2.77 15.51; 2.00 9.79 15.50; 0.04 7.30 15.49; 1.79 4.64 15.39; 5.60 2.27 15.52; 2.83 5.23 13.72; 4.68 2.77 13.91; 2.78 0.26 13.85; 4.63 7.82 13.87; 4.80 4.67 13.88; 2.82 2.21 13.91; 4.51 9.67 13.71; 2.81 7.29 13.95; 5.48 10.30 12.02; 1.67 7.97 12.66; 0.19 5.36 12.46; 1.65 2.81 12.56; 1.78 9.74 12.41; 0.07 7.16 12.44; 1.77 4.56 12.11; 5.61 2.10 12.48; 2.32 6.50 6.10; 3.24 8.21 7.70; 2.34 6.56 9.43; 2.34 9.87 6.00; 3.24 1.46 7.66; 2.33 9.91 9.32; 5.13 8.17 6.06; 0.46 9.89 7.66; 5.12 8.26 9.38; 2.33 3.19 6.07; 3.24 4.84 7.78; 2.34 3.10 9.39; 5.14 1.50 6.02; 0.46 3.16 7.75; 5.10 1.43 9.32; 5.12 4.85 6.12; 0.45 6.53 7.78; 5.13 4.83 9.44"}, "run_times": ["structure search with the learned potential PET-MAD and D3 (148 atoms): 284 s on 16 vCPUs (Intel Xeon).", "r²SCAN+rVV10 relaxation of the stack in our DFT code (130 atoms): 400 s on 16 vCPUs (AMD EPYC).", "r²SCAN+rVV10 gating of the stack with frozen ions in our DFT code (130 atoms): 591 s on 16 vCPUs (AMD EPYC).", "r²SCAN+rVV10 gating of the stack with relaxed ions in our DFT code (130 atoms): 1,630 s on 32 vCPUs (AMD EPYC).", "r²SCAN+rVV10 dielectric response of the bulk crystal in our DFT code (8 atoms): 58 s on 16 vCPUs (AMD EPYC)."]}